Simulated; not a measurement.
{"formula": "MnSeO3", "space_group": "P2_1/c", "property": "refractive index and optical absorption", "method": {"name": "r²SCAN+U by independent particles, moved to HSE06's gap, without excitons, local fields, phonons or spin–orbit coupling", "program": "dft", "known_error": "We have no test on magnets, and in our tests on 54 other crystals with direct gaps over 1.2 eV, it missed the refractive index measured below the gap by 3% on average."}, "notes": ["In a magnet one shift for all transitions is crude, and those within an ion's own shell, which colour many such crystals, are missing.", "The onsets share the error of HSE06's gap. We have no test on such salts of divalent manganese, and in our tests on ten ionic halides without moments, to which it gave 4 to 6 eV, HSE06 was 1.1 to 2.6 eV narrower than the measured band gap.", "Coordinates of k are in the reciprocal axes of the conventional cell.", "The remaining notes are on the crystal's structure and ground state.", "A real form can lie above another if it is made at high pressure or temperature. DFT can also misrank two forms, as r²SCAN puts rutile above anatase, and hcp Co above bcc.", "In our tests on oxides, the gap in r²SCAN with a U missed measured ones by 0.5 eV on average, and was about as often too wide as too narrow.", "r²SCAN+U can choose the wrong magnetic order, or give one to a crystal that really has none."], "caution": "The crystal's structure or ground state is in some doubt; see the notes after the results.", "structure": {"cell": {"a": 5.269, "b": 8.353, "c": 13.798, "beta": 98.89}, "sites": [["Mn", "4e", 0.0298, 0.2343, 0.2508], ["Mn", "4e", 0.4193, 0.0767, 0.6021], ["Se", "4e", 0.1331, 0.7177, 0.5034], ["Se", "4e", 0.4854, 0.5376, 0.3144], ["O", "4e", 0.0136, 0.2403, 0.8986], ["O", "4e", 0.1157, 0.2474, 0.091], ["O", "4e", 0.2291, 0.0446, 0.7406], ["O", "4e", 0.3087, 0.6082, 0.0016], ["O", "4e", 0.3302, 0.0633, 0.2756], ["O", "4e", 0.3567, 0.7244, 0.322]], "relaxed_in": "r²SCAN+U (U = 1.7 eV on Mn)", "starting_structure": "a measured one from the Crystallography Open Database"}, "values": {"refractive_index_at_long_wavelengths": 1.83, "electronic_permittivity": 3.35, "refractive_index_at_589_nm": 1.87, "refractive_index_at_589_nm_by_polarisation": {"along b": 1.83, "at 42° from a": 1.87, "at 33° from c": 1.9}, "birefringence_at_long_wavelengths": 0.067, "birefringence_at_589_nm": 0.071, "abbe_number": 33, "onset_of_direct_absorption_at_1_per_μm_eV": 4.89, "onset_above_band_gap_eV": 0.15, "onset_of_direct_absorption_at_10_per_μm_eV": 5.3, "direct_absorption_at_589_nm_per_μm": 0, "efficiency_of_an_ideal_solar_cell_0.5_μm_thick_by_direct_absorption_percent": 0.0}, "ground_state": {"method": "r²SCAN+U", "program": "dft", "energy_above_hull_meV_per_atom": 6, "magnetic_order": "antiferromagnetic"}, "notes_on_the_results": {"notes": ["Every transition is moved up by 1.01 eV, which makes the least direct gap 4.83 eV, as in HSE06. The band gap in HSE06 is 4.75 eV, and without phonons nothing is absorbed between the two.", "The transition across r²SCAN+U's least direct gap, at the zone-boundary point k = (0.5, 0, 0), is weak: its Kane energy 2|p|²/m is 0.01 eV, as a mean over polarisations. The first transition at that point whose mean Kane energy is 1 eV or more lies 1.86 eV higher.", "The polarisations' onsets lie close together: their spread, from where one reaches 1 per μm to where all do, is 0.02 eV.", "Up to 12 eV, the mean ε₂, smoothed, has a peak of 3.8 at 7.5 eV.", "The remaining notes are on the crystal's structure and ground state.", "The crystal lies 6 meV per atom above another structure of this formula, a measured one (COD 7008301) in space group P2_1/c too but with its atoms arranged differently."]}, "run_times": {"this_property": ["HSE06 single point with band energies (40 atoms, 18 k-points, bands at 6 k-points, spin-polarised): 2.8 min on 32 vCPUs (AMD EPYC).", "r²SCAN+U single point with independent-particle optics, 2 runs (40 atoms, 72 k-points, spin-polarised): 4.4 min (1 k-point for the optics, 111 empty bands) and 40 min (165 empty bands) on 16 vCPUs (AMD EPYC).", "Together these used 13 vCPU-hours."]}}